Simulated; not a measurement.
{"formula": "CrTi2O5", "space_group": "P-1", "property": "effective masses", "method": {"name": "r²SCAN+U without spin–orbit coupling or phonons, as the bare bands' conductivity masses, averaged over each edge's carriers at 300 K", "program": "The DFT code and BoltzTraP2 26.3.1"}, "notes": ["A carrier's mass is the harmonic mean over directions.", "The distance to the next band is the least at one k-point, among the states within 0.1 eV of the edge.", "The moments are held in their order, which a real crystal may have lost at 300 K. Another order, even of nearly the same energy, can halve or double a heavy mass.", "These masses can depend strongly on the U, and with the same U two codes differed by a quarter in one of our tests. Real carriers in such a crystal may hop as small polarons, which are left out.", "The remaining notes are on the crystal's structure and ground state.", "In our tests on oxides, the gap in r²SCAN with a U missed measured ones by 0.5 eV on average, and was about as often too wide as too narrow.", "r²SCAN+U can choose the wrong magnetic order, or give one to a crystal that really has none.", "With a U, an order of the d orbitals can distort a crystal far more than it really does."], "caution": "Some of these results are doubtful; see the notes after them.", "values": {"electron_mass_mₑ": 4.1, "electron_masses_by_direction_mₑ": {"at 14° from b": 2.8, "at 27° from the normal to the bc plane": 3.8, "at 27° from c": 8.9}, "electron_density_of_states_mass_mₑ": 4.9, "effective_density_of_conduction_states_at_300_K_per_cm3": 2.7e+20, "distance_to_the_next_conduction_band_of_its_spin_eV": 0.02, "hole_mass_mₑ": 6.4, "hole_masses_by_direction_mₑ": {"at 20° from the normal to the bc plane": 3.6, "at 25° from c": 5.8, "at 34° from the normal to the ac plane": 46}, "hole_density_of_states_mass_mₑ": 8.6, "effective_density_of_valence_states_at_300_K_per_cm3": 6.4e+20, "distance_to_the_next_valence_band_of_its_spin_eV": 0.17}, "structure": {"cell": {"a": 5.026, "b": 5.701, "c": 7.045, "alpha": 70.37, "beta": 89.7, "gamma": 64.17}, "sites": [["Cr", "1a", 0, 0, 0], ["Cr", "1b", 0, 0, 0.5], ["Ti", "2i", 0.36, 0.2704, 0.2731], ["Ti", "2i", 0.3753, 0.2655, 0.7734], ["O", "2i", 0.0485, 0.6176, 0.1532], ["O", "2i", 0.1923, 0.008, 0.2483], ["O", "2i", 0.2553, 0.1692, 0.5427], ["O", "2i", 0.3463, 0.6326, 0.6559], ["O", "2i", 0.4126, 0.8533, 0.9346]], "relaxed_in": "r²SCAN+U (U = 1 eV on Cr and 1.4 eV on Ti)", "starting_structure": "a calculated one from the Materials Project"}, "ground_state": {"method": "r²SCAN+U", "program": "dft", "energy_above_hull_meV_per_atom": 0, "magnetic_order": "antiferromagnetic", "kind_of_order_is_decided_in_this_method": false}, "notes_on_the_results": {"notes": ["HSE06 puts a band edge in another valley, so the masses may differ from these.", "The gap of these bands, 0.81 eV, is well under HSE06's, 1.62, but HSE06 can overstate the gaps of such compounds, so either may be the nearer.", "The magnetic cell is twice as large as the crystal's primitive cell. That folds the bands, so the next band can be the same one, brought from another wavevector.", "The remaining notes are on the crystal's structure and ground state.", "The crystal's relaxation began in space group C2/c with 16 atoms in the primitive cell, and didn't keep that symmetry.", "The lowest calculated mixture of competing phases rests on the fitted energy of Cr, with which that metal's compounds are usually off by 0.1 eV for each of its atoms, and seldom by over 0.3. Alloys and other metal-rich compounds of Cr are left out in r²SCAN+U, and one of them might lower the mixture.", "Against the structure on which the magnetic orders were first compared, the lowest one's relaxation strains the crystal by up to 1.0% and shifts atoms by up to 0.09 Å."], "on_the_method": {"known_error": "We have no test on magnets or on bands as narrow as its electrons' and holes', whose masses depend strongly on the functional and the U, and whose real carriers often hop as small polarons."}}, "run_times": {"this_property": ["r²SCAN+U single point with band energies, 6 runs (32 atoms, 120 k-points, spin-polarised): from 74 s (bands at 82 k-points) to 5.2 min (bands at 320 k-points) on 16 vCPUs, summing to 17 min.", "BoltzTraP2, band interpolation and Boltzmann transport (32 atoms, 14 bands, 373 irreducible k-points): 8 s on 4 vCPUs (AMD EPYC).", "Together these used 4.6 vCPU-hours."]}}